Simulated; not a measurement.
{"formula": "KPBr4", "space_group": "P2_1/c", "property": "orbital make-up of the electronic states", "method": {"name": "r²SCAN+rVV10, with Löwdin's projections of the states", "program": "our DFT code", "known_error": "In our tests on 61 crystals, our DFT code and VASP agreed within 0.05 eV on a centre and 1 point on a share nine times in ten, but another choice of orbitals often changes a share by 10 to 60% of itself, and typically moves a centre by 0.1 eV, or by 0.3 for an early metal's d and 0.7 for a metal's p."}, "notes": ["Our DFT code projects the states on free atoms' orbitals, made orthogonal by Löwdin's method, and our own script averages over energy, so counts and shares are approximate.", "A shell's centre is the mean energy of the middle 80% of its filled states, over all its element's atoms, and its marks are the means around their 10% and 90% points. Its count includes its share of the bonds, so a formally empty shell has one too.", "Energies are from the valence-band top, and states are counted down to −17 eV. A shell may have gaps between its marks, so its centre is a mean and needn't be a level. Weight in a distant band can pull a mark far out, and the centre too.", "The shares of the highest filled and the lowest empty state are means over any states that are degenerate with them. Those within 0.3 eV can differ, since a flatter band nearby can outweigh that state.", "The rest of the states lies in shells that aren't named, such as most elements' outer s, or in no orbital, as between the atoms. Most metals' empty p shells aren't projected on, so their neighbours' counts and shares take in part of that weight.", "These states are calculated without spin–orbit coupling, which would split Br 4p.", "The remaining notes are on the crystal's structure and ground state.", "The gap of a halide in r²SCAN+rVV10 is typically 25 to 35% too narrow, by our tests."], "caution": "The crystal's structure or ground state is in some doubt; see the notes after the results.", "structure": {"cell": {"a": 7.296, "b": 10.485, "c": 11.856, "beta": 119.38}, "sites": [["K", "4e", 0.208, 0.0588, 0.2469], ["P", "4e", 0.4122, 0.6922, 0.4386], ["Br", "4e", 0.1004, 0.6833, 0.8927], ["Br", "4e", 0.2356, 0.0396, 0.9834], ["Br", "4e", 0.2885, 0.6384, 0.2289], ["Br", "4e", 0.3831, 0.1321, 0.5608]], "relaxed_in": "r²SCAN+rVV10", "starting_structure": "a calculated one from the Alexandria database"}, "values": {"filled_shells": {"K 3p": {"electrons_per_atom": 6.0, "centre_eV": -12.69, "lower_mark_eV": -12.7, "upper_mark_eV": -12.6}, "P 3p": {"electrons_per_atom": 2.6, "centre_eV": null, "lower_mark_eV": null, "upper_mark_eV": -2.2}, "Br 4p": {"electrons_per_atom": 5.3, "centre_eV": -2.1, "lower_mark_eV": -4.6, "upper_mark_eV": -0.7}}, "shares_within_0.3_eV_of_the_valence_band_top_percent": {"Br 4p": 79, "P 3p": 6, "the rest": 15}, "shares_within_0.3_eV_of_the_conduction_band_bottom_percent": {"P 3p": 51, "Br 4p": 35, "the rest": 15}, "shares_of_the_highest_filled_state_percent": {"Br 4p": 79, "P 3p": 5, "the rest": 15}, "shares_of_the_lowest_empty_state_percent": {"P 3p": 50, "Br 4p": 34, "the rest": 16}}, "ground_state": {"method": "r²SCAN+rVV10", "program": "our DFT code", "energy_above_hull_meV_per_atom": 72, "magnetic_order": "none"}, "notes_on_the_results": {"notes": ["Part of P 3p lies far down, among the s bands, which pull its lower mark down to −12.6 eV, and can pull its centre too, which comes out at −4.86 eV, so neither is given as a value.", "The highest energy at which K 3p holds most of the states is −12.54 eV, and the next band begins 2.70 eV above that.", "The remaining notes are on the crystal's structure and ground state.", "The crystal's relaxation moved far from the starting structure."]}, "run_times": {"this_property": ["Our DFT code, r²SCAN+rVV10 single point with density of states (24 atoms, 36 k-points, 288-point k-mesh for the density of states): 39 s on 16 vCPUs (AMD EPYC)."]}}